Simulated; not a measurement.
{"material": "Pt(001) on KTaO₃(110) (cubic perovskite structure)", "family": "metal films on oxides and halides", "design": {"metal": "Pt(001)", "substrate": "KTaO3(110)"}, "interface": "Pt(001) on KTaO₃(110) (cubic perovskite structure)", "metal_structure": "fcc", "model": "A clean film on a clean face, at 0 K. It is strained to a common cell with at least six of its atoms to a layer, and never to a smaller one or a multiple of that, even where the two lattices match, so it usually meets the face at many different sites. The work of adhesion is the work to part them, or twice the metal's surface energy if that is less. The contact angle follows from it by the Young–Dupré equation.", "method": "r²SCAN+rVV10 with PAW at 450 eV, in the DFT code. The learned potential PET-MAD searched for the face's reconstruction and the film's placing, and DFT relaxed the lowest that it found, with the ceramic's lower half held and the film's outer layers rigid. There is no dipole correction. Each material's crystal and surface energy, and an insulator's band edges, were calculated once beforehand, and aren't among this design's timed runs.", "check_against_measurements": {"summary": "The work of adhesion was compared with published wetting, mostly read at second hand (Harding 1970, Ogino 1973, Li 1992, Gladkikh 2015, and others). Nearly all is of liquid drops, whose works were divided by 0.78, the median ratio of the liquids' measured tensions to the calculated surface energies. On 46 pairs, changes were 0.73 J/m² off, against 0.84 for predicting none, but changes of substrate alone were no better than predicting none, and Fe, Co and Ni on silica came out about 1 J/m² too low. So the least change is supported only for a change of metal. A single contact angle, fitted to all pairs, does better, at 0.60. Pairs that reacted in the laboratory were left out, though some are allowed here, such as Ti on MgO. The angle was not scored, and the height and the barrier are unchecked. Three pairs that were found later, on Y₂O₃ and BaTiO₃, were missed by 0.4 to 0.6 J/m², and leave those figures nearly as they are. Only 16 of the listed crystals were compared, so the rest are unchecked, as are films of Sb, Bi and compounds.", "properties": {"work of adhesion": {"bar": "missed, with an error in a change of 0.73 J/m² where at most 0.45 was allowed, and 73% of signs right where 80% were needed", "least_change_taken_as_resolved": "0.8 J/m²"}}, "failed": {"a work of adhesion's change between two substrates": "an error in a change of 0.68 J/m², against a bar of 0.45 and 0.60 for predicting no change"}}, "warnings": ["This face is polar, so half of its outermost plane was moved to the slab's other side. A real one may be compensated otherwise.", "A barrier below about 1 eV may be no barrier at all, since r²SCAN's Fermi level stops near its own conduction edge, which lies up to 0.8 eV below HSE06's.", "There is no Hubbard U, and no spin unless the metal is a magnet, so electrons that pass to the oxide's cations are poorly described."], "work_of_adhesion_J_per_m2": 1.12, "work_to_part_J_per_m2": 1.12, "work_to_part_before_sides_relax_J_per_m2": 1.48, "work_to_part_by_PET_MAD_J_per_m2": 0.65, "given_back_as_sides_relax_J_per_m2": {"film": 0.11, "ceramic": 0.26}, "contact_angle_degrees": 124, "metal_surface_energy_J_per_m2": 2.5, "ceramic_surface_energy_mean_of_both_faces_J_per_m2": 1.57, "first_layer_above_highest_ceramic_atom_angstrom": 1.89, "first_layer_to_nearest_ceramic_atom": {"Pt–O": {"least_angstrom": 2.01, "mean_angstrom": 2.74, "film_atoms": 6, "film_atoms_near_the_least": 2, "near_means_within_angstrom": 0.35}, "Pt–K": {"least_angstrom": 3.27, "mean_angstrom": 3.43, "film_atoms": 6, "film_atoms_near_the_least": 6, "near_means_within_angstrom": 0.35}, "Pt–Ta": {"least_angstrom": 3.21, "mean_angstrom": 3.61, "film_atoms": 6, "film_atoms_near_the_least": 2, "near_means_within_angstrom": 0.35}}, "in_the_top_angstrom_of_a_cell_of_the_bare_face": "1 O and 1 K", "area_angstrom2": 44.8, "film_principal_strains": [0.0141, -0.0439], "angle_as_laid_between_film_shortest_in_plane_bond_and_face_shortest_repeat_degrees": 0.0, "k_mesh": [5, 3, 1], "ceramic_HSE06_gap_on_its_mesh_eV": 3.6, "barrier_definition": "The bulk's HSE06 conduction edge, lined up on the electrostatic potential at the slab's middle atoms, less the slab's r²SCAN+rVV10 Fermi level. The range is the span of those atoms' line-ups. That span is between single sites of a thin, relaxed slab, and isn't the mean's error. In 173 test designs the innermost atoms alone moved the mean by at most about 0.25 eV.", "bulk_HSE06_and_r2SCAN_edges_seconds_on_16_CPUs": 7, "crystals": ["KTaO₃ is indexed in Pm-3m, with a = 3.981 Å, as DFT relaxed it. It started from the Crystallography Open Database's entry 2102087, which PET-MAD relaxed first."], "structure_relaxed_by_PET_MAD": {"cell_angstrom": [[-5.63, 0.0, 0.0], [0.0, -7.962, 0.0], [0.0, 0.0, 27.333]], "elements": ["O", "O", "K", "K", "Ta", "Ta", "O", "O", "O", "O", "O", "O", "K", "K", "Ta", "Ta", "O", "O", "O", "O", "O", "O", "K", "K", "Ta", "Ta", "O", "O", "O", "O", "Pt", "Pt", "Pt", "Pt", "Pt", "Pt", "Pt", "Pt", "Pt", "Pt", "Pt", "Pt", "Pt", "Pt", "Pt", "Pt", "Pt", "Pt", "Pt", "Pt", "Pt", "Pt", "Pt", "Pt"], "positions_angstrom": [[-1.664, -1.99, 5.5], [-1.664, -5.971, 5.5], [-0.127, -3.981, 6.348], [-0.127, -7.962, 6.348], [-2.76, -1.991, 6.911], [-2.76, -5.972, 6.911], [-3.111, -3.981, 6.815], [-3.111, -7.962, 6.815], [-1.571, -1.99, 8.311], [-1.571, -5.971, 8.311], [-4.484, -1.99, 8.116], [-4.484, -5.971, 8.116], [-2.815, -3.981, 9.638], [-2.815, 0.0, 9.638], [0.0, -1.99, 9.638], [0.0, -5.971, 9.638], [0.0, -3.981, 9.638], [0.0, 0.0, 9.638], [-4.42, -2.002, 11.144], [-4.422, -5.957, 11.145], [-1.546, -1.998, 11.025], [-1.547, -5.964, 11.024], [-0.086, -3.984, 12.949], [-0.058, -7.962, 12.794], [-2.799, -1.989, 12.385], [-2.8, -5.979, 12.384], [-3.026, -3.979, 12.481], [-3.06, -7.96, 12.392], [-1.662, -1.894, 13.824], [-1.663, -6.062, 13.823], [-6.96, -3.969, 16.012], [-6.824, -1.324, 15.715], [-6.822, -6.609, 15.718], [-9.771, -3.97, 15.923], [-9.708, -1.327, 15.828], [-9.709, -6.614, 15.827], [-8.395, -5.317, 17.876], [-8.395, -2.626, 17.877], [-8.417, 0.009, 17.83], [-5.569, -5.323, 17.88], [-5.568, -2.623, 17.882], [-5.673, 0.007, 17.722], [-7.017, -3.972, 19.87], [-7.017, -1.318, 19.87], [-7.017, -6.626, 19.87], [-9.832, -3.972, 19.87], [-9.832, -1.318, 19.87], [-9.832, -6.626, 19.87], [-8.424, -5.299, 21.833], [-8.424, -2.645, 21.833], [-8.424, 0.009, 21.833], [-5.609, -5.299, 21.833], [-5.609, -2.645, 21.833], [-5.609, 0.009, 21.833]]}, "structure_relaxed_by_DFT": {"cell_angstrom": [[-5.63, 0.0, 0.0], [0.0, -7.962, 0.0], [0.0, 0.0, 27.333]], "elements": ["O", "O", "K", "K", "Ta", "Ta", "O", "O", "O", "O", "O", "O", "K", "K", "Ta", "Ta", "O", "O", "O", "O", "O", "O", "K", "K", "Ta", "Ta", "O", "O", "O", "O", "Pt", "Pt", "Pt", "Pt", "Pt", "Pt", "Pt", "Pt", "Pt", "Pt", "Pt", "Pt", "Pt", "Pt", "Pt", "Pt", "Pt", "Pt", "Pt", "Pt", "Pt", "Pt", "Pt", "Pt"], "positions_angstrom": [[-1.664, -1.99, 5.5], [-1.664, -5.971, 5.5], [-0.127, -3.981, 6.348], [-0.127, -7.962, 6.348], [-2.76, -1.991, 6.911], [-2.76, -5.972, 6.911], [-3.111, -3.981, 6.815], [-3.111, -7.962, 6.815], [-1.571, -1.99, 8.311], [-1.571, -5.971, 8.311], [-4.484, -1.99, 8.116], [-4.484, -5.971, 8.116], [-2.815, -3.981, 9.638], [-2.815, 0.0, 9.638], [0.0, -1.99, 9.638], [0.0, -5.971, 9.638], [0.0, -3.981, 9.638], [0.0, 0.0, 9.638], [-4.396, -1.997, 11.121], [-4.396, -5.964, 11.12], [-1.583, -2.006, 10.964], [-1.581, -5.955, 10.966], [-0.014, -3.98, 12.599], [0.008, -7.96, 12.543], [-2.758, -1.984, 12.42], [-2.759, -5.977, 12.421], [-2.983, -3.98, 12.49], [-2.966, -7.962, 12.397], [-1.335, -1.954, 13.596], [-1.339, -6.007, 13.598], [-6.716, -3.979, 15.691], [-6.622, -1.319, 15.472], [-6.628, -6.64, 15.475], [-9.548, -3.978, 15.547], [-9.505, -1.334, 15.366], [-9.51, -6.622, 15.363], [-8.169, -5.328, 17.512], [-8.167, -2.628, 17.512], [-8.166, 0.004, 17.451], [-5.304, -5.324, 17.534], [-5.304, -2.633, 17.533], [-5.362, 0.002, 17.44], [-6.758, -3.978, 19.489], [-6.758, -1.324, 19.489], [-6.758, -6.632, 19.489], [-9.573, -3.978, 19.489], [-9.573, -1.324, 19.489], [-9.573, -6.632, 19.489], [-8.166, -5.305, 21.452], [-8.166, -2.651, 21.452], [-8.166, 0.003, 21.452], [-5.351, -5.305, 21.452], [-5.351, -2.651, 21.452], [-5.351, 0.003, 21.452]]}, "run_times": ["search of a film's placings with PET-MAD (54 atoms): 47 s on 16 vCPUs (Intel Xeon).", "r²SCAN+rVV10 relaxation of a slab, 5 runs (24 to 54 atoms): 30 to 176 s each on 16 vCPUs (AMD EPYC, Intel Xeon).", "r²SCAN+rVV10 levels of a slab (54 atoms): 41 s on 16 vCPUs (Intel Xeon)."]}